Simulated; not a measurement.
{"formula": "BaCaSi", "space_group": "P4/nmm", "property": "a calculation that gave no result", "of": {"calculation": "the electrons' response", "settings": {"functional": "hse06"}}, "method": {"name": "the electrons' response in HSE06, for the crystal as relaxed in r²SCAN", "program": "dft"}, "caution": "The crystal's structure or ground state is in some doubt; see the notes after the results.", "structure": {"origin_choice": 2, "cell": {"a": 5.058, "c": 7.921}, "sites": [["Ba", "2c", 0.25, 0.25, 0.3632], ["Ca", "2a", 0.75, 0.25, 0], ["Si", "2c", 0.25, 0.25, 0.7825]], "relaxed_in": "r²SCAN", "starting_structure": "a calculated one from the Alexandria database"}, "ground_state": {"method": "r²SCAN", "program": "dft", "energy_above_hull_meV_per_atom": 0, "magnetic_order": "none"}, "notes_on_the_results": {"notes": ["The hybrid's run starts from a semilocal one with whole bands filled, and that did not reach self-consistency, as can happen where it has no gap.", "The remaining notes are on the crystal's structure and ground state.", "In r²SCAN, a gap as narrow as this crystal's is often half the real one, or less."]}, "run_times": {"this_calculation": ["HSE06 single point (6 atoms, 36 k-points): 11 s on 16 vCPUs (Intel Xeon).", "HSE06 DFPT permittivity and Born charges with their ground state, with its SCF unconverged, 2 runs (6 atoms, 36 k-points): 4 to 6 s each on 16 vCPUs.", "Together these used 5.6 vCPU-minutes."]}}